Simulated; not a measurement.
{"formula": "KUVO6", "space_group": "P2_1/c", "property": "relaxed structure and formation energy", "method": {"name": "r²SCAN", "program": "dft", "known_error": "On compounds of Pa to Cm in our tests, with or without rVV10, it missed over 50 measured formation enthalpies by 0.07 to 0.08 eV per atom and 147 volumes by 2.2% on average. Its competing phases and elements may have used any of our builds. Put on one zero, their energies agreed within 0.13 meV per atom in nine of ten, but about one magnetic run in fifty ended in another state."}, "notes": ["The values with spin–orbit coupling rest on a further run, with no atom moved. All the others leave it out. With Pa to Cm we haven't tested the coupling's effect on the formation energy against measurement, and it can differ much between functionals and between programs.", "The hull is built from a list of measured and predicted phases of these elements, in the same method. Most of those were relaxed by a learned potential and then loosely by DFT, which in a few left the potential's cell as it was.", "In our tests the cohesive energies of 22 transition metals missed by 0.4 eV per atom on average, and a compound carries its elements' errors in proportion.", "In our tests the cohesive energies of Th to Cm missed by up to 1 eV per atom.", "A label such as O1 counts that element's sites, in the structure's order.", "The formation energy is relative to bcc K, α-U, bcc V and O₂ molecules.", "The relaxed crystal is itself among the listed phases, one from the Materials Project.", "Uranium has no stable isotope, so this crystal is radioactive.", "Where empty 5f levels set the gap, that in r²SCAN can be far narrower than a hybrid functional's, and we haven't tested it against measurement.", "With spin–orbit coupling a gap in r²SCAN is usually too narrow, so it needn't be nearer the real one than the gap without."], "caution": "Some of these results are doubtful; see the notes after them.", "values": {"formation_energy_eV_per_atom": -2.918, "energy_above_hull_meV_per_atom": 0, "cohesive_energy_eV_per_atom": 6.03, "band_gap_eV": 2.38, "gap_is_direct": true, "least_direct_gap_eV": 2.38, "density_g_per_cm3": 4.92, "volume_Å3_per_atom": 15.92, "magnetic_order": "none", "formation_energy_with_spin_orbit_eV_per_atom": -2.932, "band_gap_with_spin_orbit_eV": 2.01, "least_direct_gap_with_spin_orbit_eV": 2.01, "dimensions_of_bonding": 3, "is_polar": false, "nearest_neighbours_Å": {"V–O": 1.61, "U–O": 1.8, "K–O": 2.77}, "neighbours": {"K": "11 O at 2.77 to 3.61 Å [2 more O at 4.12 to 4.21 Å]", "U": "7 O (2 at 1.80 to 1.81 and 5 at 2.32 to 2.38 Å, the nearest two 179° apart) [distorted UO₇ pentagonal bipyramid]", "V": "5 O at 1.61 to 1.93 Å [VO₅ square pyramid]", "O1": "1 V at 1.61 Å and 3 K (1 at 2.81, 1 at 3.06 and 1 at 3.31 Å)", "O2": "1 U at 1.80 Å and 3 K (1 at 2.94, 1 at 3.52 and 1 at 3.55 Å)", "O3": "1 U at 1.81 Å and 2 K at 2.77 and 2.84 Å", "O4": "1 V at 1.82 Å, 2 U at 2.34 and 2.38 Å and 1 K at 3.02 Å", "O5": "2 V at 1.90 and 1.93 Å (103° apart), 1 U at 2.32 Å and 1 K at 3.04 Å", "O6": "1 V at 1.79 Å and 2 U at 2.33 and 2.35 Å"}, "shortest_distances_of_other_pairs_Å": {"V–V": 3.0, "U–V": 3.29, "K–V": 3.79, "U–U": 3.84}, "lowest_mixture_of_other_formulas": [{"formula": "K6U5V2O23", "space_group": "P2_1/c", "share_of_atoms": 0.593, "formation_energy_eV_per_atom": -2.978, "structure_is_from": "the Materials Project"}, {"formula": "UV2O8", "space_group": "Pnma", "share_of_atoms": 0.317, "formation_energy_eV_per_atom": -2.782, "structure_is_from": "the Materials Project"}, {"formula": "K3V5O14", "space_group": "P31m", "share_of_atoms": 0.09, "formation_energy_eV_per_atom": -2.544, "structure_is_from": "the Materials Project"}], "energy_above_that_mixture_meV_per_atom": -42}, "measured": ["Measured: volume 15.65 Å³/atom (diffraction)."], "structure": {"cell": {"a": 6.705, "b": 8.347, "c": 10.482, "beta": 102.4}, "sites": [["K", "4e", 0.0354, 0.2103, 0.3414], ["U", "4e", 0.4862, 0.0217, 0.1805], ["V", "4e", 0.3805, 0.6464, 0.9477], ["O", "4e", 0.1426, 0.6276, 0.9488], ["O", "4e", 0.2195, 0.074, 0.135], ["O", "4e", 0.2466, 0.0306, 0.7722], ["O", "4e", 0.4014, 0.7088, 0.7845], ["O", "4e", 0.4588, 0.0617, 0.3951], ["O", "4e", 0.4572, 0.6561, 0.5058]], "relaxed_in": "r²SCAN", "before_relaxation": {"source": "a calculated one from the Materials Project", "space_group": "P2_1/c", "cell": {"a": 6.932, "b": 8.484, "c": 10.595, "beta": 105.04}, "sites": [["K", "4e", 0.0387, 0.2322, 0.3627], ["U", "4e", 0.4893, 0.0206, 0.1804], ["V", "4e", 0.3892, 0.6481, 0.9448], ["O", "4e", 0.1486, 0.6349, 0.9319], ["O", "4e", 0.2206, 0.0606, 0.125], ["O", "4e", 0.2411, 0.019, 0.7643], ["O", "4e", 0.4237, 0.7102, 0.7843], ["O", "4e", 0.4635, 0.0597, 0.3927], ["O", "4e", 0.4698, 0.6552, 0.5071]]}}, "notes_on_the_results": {"notes": ["DFT reaches this structure both by itself and after a learned potential has taken the relaxation's first steps. No distortion of lower symmetry was looked for, except any that an order of spins or orbitals brings, so the crystal may be unstable against one.", "Through its 7 O, U shares edges with 1 U and 2 V, and corners with 2 U and 2 V. Through its 5 O, V shares edges with 2 U and 1 V, and corners with 2 U. That count leaves out K.", "No moments survive from a start with parallel spins.", "The band gap is direct, at Γ.", "Its band edges weren't searched for again with spin–orbit coupling, so its gap with that may be too wide."]}, "run_times": {"relaxation_and_ground_state": ["The learned potential PET-OMat, first guess at the structure, which DFT may not use (36 atoms): 13 s on 4 vCPUs (AMD EPYC).", "r²SCAN single point, 3 runs (36 atoms): from 17 s (24 k-points, spin-polarised) to 23 s (72 k-points) on 16 vCPUs (AMD EPYC), summing to 59 s.", "r²SCAN single point (36 atoms, 12 k-points): 21 s on 4 vCPUs (AMD EPYC).", "r²SCAN relaxation, 2 runs (36 atoms): 62 s (12 k-points, 8 steps) and 2.1 min (24 k-points, 11 steps) on 16 vCPUs (AMD EPYC).", "r²SCAN single point with band energies, 2 runs (36 atoms, 24 k-points): 12 s (bands at 5 k-points) and 32 s (bands at 68 k-points) on 16 vCPUs (AMD EPYC).", "r²SCAN+SOC single point with band energies (36 atoms, 12 k-points, bands at 14 k-points): 37 s on 16 vCPUs (AMD EPYC).", "Together these used 90 vCPU-minutes."]}}